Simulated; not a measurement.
{"material": "amorphous Fe₆₀B₂₀Ni₂₀", "nominal_atomic_percent": {"B": 20.0, "Fe": 60.0, "Ni": 20.0}, "how_its_cells_were_made": "The learned potential PET-OMat-S 1.0 cooled 4 melts of about 100 atoms (starting temperature 2400 to 2700 K) at 66 to 73 K/ps, with its pressure corrected to DFT's, to 45% of their starting temperature, and then to 300 K in a few ps. VASP, in r²SCAN at one k-point, with collinear spin from a ferromagnetic start, then relaxed each glass's atoms and volume at 0 K. So fast a quench leaves more disorder than a real glass has, and the composition may really crystallise or unmix.", "cell": "Number 1 of 4. One cell's values scatter about the glass's.", "atoms_in_the_cell": {"B": 20, "Fe": 60, "Ni": 20}, "structure": {"method": "A learned potential's quench, relaxed in r²SCAN by VASP.", "cubic_cell_side_angstrom": 10.139, "positions_angstrom": {"B": [[2.14, 6.98, 0.37], [9.21, 1.19, 7.45], [6.06, 9.43, 5.43], [8.52, 2.45, 1.75], [9.32, 8.61, 2.8], [1.87, 4.16, 8.94], [8.65, 1.95, 8.87], [7.47, 6.87, 5.49], [4.7, 1.4, 8.29], [3.88, 4.05, 4.87], [5.11, 4.28, 1.31], [1.36, 3.0, 0.01], [6.13, 0.79, 4.56], [8.57, 2.69, 4.9], [6.72, 5.82, 4.25], [2.8, 8.94, 3.02], [7.8, 5.72, 8.86], [7.31, 9.43, 0.35], [9.55, 9.85, 6.66], [2.43, 7.93, 7.45]], "Fe": [[8.61, 6.69, 3.6], [9.73, 4.1, 1.12], [1.73, 5.01, 0.74], [2.13, 2.91, 4.46], [8.33, 4.28, 3.27], [6.2, 6.06, 2.27], [6.79, 1.69, 7.9], [2.84, 2.24, 8.54], [0.86, 7.95, 3.91], [1.95, 0.34, 4.18], [1.89, 0.85, 0.17], [9.91, 2.21, 3.32], [5.89, 10.04, 1.9], [2.22, 5.49, 4.7], [7.2, 1.47, 0.34], [7.21, 8.73, 6.92], [3.38, 4.09, 2.71], [0.9, 6.72, 6.25], [4.49, 3.07, 6.79], [5.5, 3.04, 9.48], [4.45, 2.04, 4.27], [7.25, 1.85, 3.22], [5.19, 0.74, 6.45], [5.83, 4.01, 3.55], [10.05, 4.82, 7.54], [5.42, 5.12, 5.83], [2.21, 4.08, 6.79], [0.47, 2.67, 8.33], [5.69, 7.89, 0.5], [0.06, 4.1, 5.2], [8.1, 5.93, 0.9], [9.66, 10.13, 4.28], [4.33, 9.79, 4.31], [7.87, 0.7, 5.84], [6.65, 4.29, 7.65], [4.02, 4.81, 8.54], [8.55, 0.28, 1.94], [3.9, 7.46, 9.01], [0.4, 1.68, 5.86], [3.98, 6.01, 0.98], [3.04, 7.87, 4.91], [1.51, 8.53, 9.47], [1.0, 9.6, 2.02], [2.43, 6.88, 2.51], [4.39, 0.89, 0.15], [3.34, 8.86, 0.88], [0.11, 6.86, 1.72], [3.26, 9.87, 8.39], [6.0, 5.51, 9.86], [5.6, 7.5, 5.05], [5.8, 9.6, 8.85], [8.4, 10.04, 8.82], [9.9, 6.23, 9.55], [9.52, 8.77, 0.36], [1.37, 9.21, 6.15], [7.9, 4.77, 5.56], [3.24, 0.96, 2.27], [5.93, 6.74, 7.66], [2.8, 1.18, 6.34], [9.92, 8.16, 7.92]], "Ni": [[8.6, 2.98, 6.91], [7.05, 3.77, 1.3], [7.67, 7.69, 9.28], [6.57, 2.69, 5.5], [9.8, 1.76, 0.38], [9.13, 8.16, 5.52], [0.76, 4.86, 3.04], [4.44, 8.62, 6.78], [5.19, 2.34, 1.87], [3.41, 3.32, 0.45], [8.27, 3.81, 9.35], [1.57, 2.64, 1.97], [1.87, 6.17, 8.53], [3.51, 6.34, 6.7], [0.85, 0.34, 8.13], [4.66, 7.99, 2.73], [7.67, 8.08, 1.8], [4.35, 5.95, 3.85], [8.42, 6.49, 7.19], [7.33, 9.27, 3.9]]}}, "density": {"method": "The volume that VASP's r²SCAN gave after the learned potential's quench.", "known_error": "Against 31 measured amorphous metals it was 3% high on average, and its root-mean-square error in a change was 9%.", "g_per_cm3": 7.55}}